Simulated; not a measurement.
{"formula": "C6H15NO2", "space_group": "P-1", "property": "band gap under pressure", "method": {"name": "r²SCAN+rVV10, from cells of slightly less and more volume with the shape and atoms relaxed, at 0 K", "program": "dft", "known_error": "In our tests of r²SCAN on nine mostly stiff crystals without moments, the gap's dE/d ln V was on average 1.0 eV from the measured one and its dE/dP 7 meV per GPa, though a soft crystal's error per GPa can be many times that."}, "notes": ["Its molecules, chains or layers are only weakly bound to one another, so the modulus, and any slope per GPa, is rough.", "The remaining notes are on the crystal's structure and ground state.", "In a crystal of molecules, the gap in r²SCAN+rVV10 was typically 35 to 45% narrower than by G₀W₀ in our tests."], "caution": "Some of these results are doubtful; see the notes after them.", "values": {"gap_slope_with_pressure_meV_per_GPa": null, "gap_slope_with_log_volume_eV": null, "least_direct_gap_slope_with_log_volume_eV": null, "hydrostatic_bulk_modulus_GPa": 11.1}, "structure": {"cell": {"a": 6.425, "b": 6.79, "c": 9.285, "alpha": 106.2, "beta": 89.69, "gamma": 98.5}, "sites": [["C", "2i", 0.0144, 0.2499, 0.3593], ["C", "2i", 0.1823, 0.7155, 0.2294], ["C", "2i", 0.2116, 0.8434, 0.6936], ["C", "2i", 0.2321, 0.9233, 0.8641], ["C", "2i", 0.2911, 0.5681, 0.1106], ["C", "2i", 0.3619, 0.6883, 0.6334], ["H", "2i", 0.0291, 0.2969, 0.4819], ["H", "2i", 0.0591, 0.387, 0.3206], ["H", "2i", 0.1209, 0.1379, 0.3153], ["H", "2i", 0.1342, 0.044, 0.9065], ["H", "2i", 0.1687, 0.1359, 0.6742], ["H", "2i", 0.1894, 0.49, 0.0113], ["H", "2i", 0.1824, 0.7953, 0.9123], ["H", "2i", 0.2562, 0.9756, 0.5153], ["H", "2i", 0.4359, 0.6497, 0.0796], ["H", "2i", 0.3508, 0.6345, 0.511], ["H", "2i", 0.32, 0.5547, 0.6771], ["H", "2i", 0.4264, 0.0925, 0.6614], ["H", "2i", 0.3957, -0.0126, 0.9002], ["H", "2i", 0.3367, 0.4501, 0.1588], ["H", "2i", 0.4756, 0.2419, 0.3315], ["O", "2i", 0.0152, 0.3123, 0.7705], ["O", "2i", 0.3002, 0.858, 0.3258], ["N", "2i", 0.2694, 0.0265, 0.6321]], "relaxed_in": "r²SCAN+rVV10", "starting_structure": "a measured one from the Crystallography Open Database"}, "ground_state": {"method": "r²SCAN+rVV10", "program": "dft", "energy_above_hull_meV_per_atom": 46, "band_gap_eV": 5.47, "magnetic_order": "none"}, "notes_on_the_results": {"notes": ["With 2% less and more volume (steps of 0.02 in ln V), and the shape and atoms relaxed, the pressure changes by +0.24 and −0.21 GPa, which is a bulk modulus of 11.1 GPa. Each 1% of volume changes a by 0.13%, b by 0.43% and c by 0.54%, and the angles too.", "The r²SCAN+rVV10 gap changes by +24 meV when squeezed and by −71 meV when stretched. Those make no single slope. The squeezed side alone gives a dE/d ln V of −1.18 eV and the stretched side −3.56, and neither counts as a result.", "The least direct gap changes by +35 meV when squeezed and by −71 meV when stretched. Those make no single slope. The squeezed side alone gives a dE/d ln V of −1.74 eV and the stretched side −3.57, and neither counts as a result.", "The remaining notes are on the crystal's structure and ground state.", "Its volume ends 9% smaller than in the measured structure from which it began. The calculation leaves out thermal and zero-point expansion."]}, "run_times": {"this_property": ["r²SCAN+rVV10 relaxation in a fixed cell, 11 runs (48 atoms, 120 k-points): from 13 s (1 step) to 2.3 min (7 steps) on 16 vCPUs, summing to 6.8 min.", "r²SCAN+rVV10 single point with band energies, 3 runs (48 atoms, 24 k-points): from 7 s (bands at 68 k-points) to 9 s (bands at 77 k-points) on 16 vCPUs (AMD EPYC), summing to 24 s.", "Together these used 1.9 vCPU-hours."]}}